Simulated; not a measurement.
{"formula": "Ge2Te3", "space_group": "P-31m", "property": "shifts of the vibrations at Γ with pressure", "method": {"name": "harmonic modes at Γ, from force constants by displacements in r²SCAN+rVV10, in cells with 2% less and more volume, with the shape and atoms relaxed", "program": "The DFT code, with our own scripts for the modes and their slopes", "known_error": "In our only test on a metal, Sb, the slope was nearly twice the measured one, while in 14 insulators without moments, half of 62 measured slopes, all under 10 cm⁻¹ per GPa, were met within 0.4."}, "notes": ["A Grüneisen parameter is −d ln ν/d ln V, and a slope is that times the frequency over the bulk modulus, both at zero pressure and 0 K.", "Under 50 cm⁻¹ neither a Grüneisen parameter nor a slope counts as a value, since a small error in the forces can change them much.", "In our tests, two codes' Grüneisen parameters differed by up to 0.15 for lines above 170 cm⁻¹, and mostly by up to 0.4 for those from 90 to 150, and none under 90 was compared. For a line near 90 cm⁻¹ that pressure softens fast, they were −5.9 and −4.4.", "In our tests on 20 non-magnetic metals in r²SCAN, 1.5 times the k-points along each axis changed the highest line's Grüneisen parameter by 3% or less in 18, and by 10 and 14% in the other two.", "The k-points can move a metal's low modes far: in our tests a denser mesh raised one by half in one metal, and made a large imaginary one real in another.", "The values leave out spin–orbit coupling."], "caution": "Some of these results are doubtful; see the notes after them.", "values": {"highest_mode_slope_cm-1_per_GPa": 5.9, "highest_mode_gruneisen_parameter": 0.59, "least_gruneisen_parameter_of_modes_from_50_cm-1": -0.3, "modes": [{"frequency_cm-1": 47, "symmetry": "A2g", "allowed_in": "neither Raman nor infrared", "gruneisen_parameter": null, "slope_cm-1_per_GPa": null, "kinetic_energy_and_motion": "Te 58%, Ge 42%"}, {"frequency_cm-1": 57, "symmetry": "A2u", "allowed_in": "infrared", "gruneisen_parameter": -0.3, "slope_cm-1_per_GPa": -0.6, "kinetic_energy_and_motion": "Ge 70%, Te 30%"}, {"frequency_cm-1": 70, "symmetry": "Eg", "allowed_in": "Raman", "gruneisen_parameter": 0.8, "slope_cm-1_per_GPa": 2.0, "kinetic_energy_and_motion": "Te 78%, Ge 22%"}, {"frequency_cm-1": 71, "symmetry": "Eu", "allowed_in": "infrared", "gruneisen_parameter": 0.1, "slope_cm-1_per_GPa": 0.3, "kinetic_energy_and_motion": "Te 88%"}, {"frequency_cm-1": 72, "symmetry": "Eg", "allowed_in": "Raman", "gruneisen_parameter": 0.4, "slope_cm-1_per_GPa": 1.1, "kinetic_energy_and_motion": "Te 96%"}, {"frequency_cm-1": 76, "symmetry": "A1u", "allowed_in": "neither Raman nor infrared", "gruneisen_parameter": 2.9, "slope_cm-1_per_GPa": 8.1, "kinetic_energy_and_motion": "Te 100%"}, {"frequency_cm-1": 83, "symmetry": "A2g", "allowed_in": "neither Raman nor infrared", "gruneisen_parameter": 2.5, "slope_cm-1_per_GPa": 7.7, "kinetic_energy_and_motion": "Ge 58%, Te 42%; stretches Ge–Te"}, {"frequency_cm-1": 93, "symmetry": "Eu", "allowed_in": "infrared", "gruneisen_parameter": 0.9, "slope_cm-1_per_GPa": 3.2, "kinetic_energy_and_motion": "Te 69%, Ge 31%"}, {"frequency_cm-1": 102, "symmetry": "Eg", "allowed_in": "Raman", "gruneisen_parameter": 0.9, "slope_cm-1_per_GPa": 3.4, "kinetic_energy_and_motion": "Te 88%"}, {"frequency_cm-1": 104, "symmetry": "A1g", "allowed_in": "Raman", "gruneisen_parameter": 0.6, "slope_cm-1_per_GPa": 2.2, "kinetic_energy_and_motion": "Te 100%"}, {"frequency_cm-1": 116, "symmetry": "Eu", "allowed_in": "infrared", "gruneisen_parameter": 0.8, "slope_cm-1_per_GPa": 3.5, "kinetic_energy_and_motion": "Ge 58%, Te 42%; stretches Ge–Te"}, {"frequency_cm-1": 123, "symmetry": "Eg", "allowed_in": "Raman", "gruneisen_parameter": 0.6, "slope_cm-1_per_GPa": 2.7, "kinetic_energy_and_motion": "Ge 89%; stretches Ge–Te"}, {"frequency_cm-1": 135, "symmetry": "A1g", "allowed_in": "Raman", "gruneisen_parameter": 0.8, "slope_cm-1_per_GPa": 4.0, "kinetic_energy_and_motion": "Te 97%"}, {"frequency_cm-1": 144, "symmetry": "A2u", "allowed_in": "infrared", "gruneisen_parameter": 0.7, "slope_cm-1_per_GPa": 3.4, "kinetic_energy_and_motion": "Te 66%, Ge 34%; stretches Ge–Te"}, {"frequency_cm-1": 193, "symmetry": "A2u", "allowed_in": "infrared", "gruneisen_parameter": 0.22, "slope_cm-1_per_GPa": 1.5, "kinetic_energy_and_motion": "Ge 68%, Te 32%; stretches Ge–Te"}, {"frequency_cm-1": 227, "symmetry": "Eg", "allowed_in": "Raman", "gruneisen_parameter": 0.41, "slope_cm-1_per_GPa": 3.4, "kinetic_energy_and_motion": "Ge 74%, Te 26%; stretches Ge–Te"}, {"frequency_cm-1": 233, "symmetry": "Eu", "allowed_in": "infrared", "gruneisen_parameter": 0.44, "slope_cm-1_per_GPa": 3.7, "kinetic_energy_and_motion": "Ge 72%, Te 28%; stretches Ge–Te"}, {"frequency_cm-1": 271, "symmetry": "A1g", "allowed_in": "Raman", "gruneisen_parameter": 0.59, "slope_cm-1_per_GPa": 5.9, "kinetic_energy_and_motion": "Ge 97%; stretches Ge–Ge"}], "bulk_modulus_GPa": 27, "percent_change_of_axes_for_1_percent_of_volume": {"a": 0.16, "c": 0.68}}, "structure": {"cell": {"a": 6.936, "c": 7.08}, "sites": [["Ge", "2c", "1/3", "2/3", 0], ["Ge", "2e", 0, 0, 0.1705], ["Te", "6k", 0.358, 0, 0.2683]], "relaxed_in": "r²SCAN+rVV10", "starting_structure": "a calculated one from the Alexandria database"}, "ground_state": {"method": "r²SCAN+rVV10", "program": "dft", "energy_above_hull_meV_per_atom": 19, "magnetic_order": "none"}, "notes_on_the_results": {"notes": ["If it's really a metal, free electrons largely hide the infrared lines.", "A separate calculation of its harmonic spectrum, by frozen waves, found no imaginary mode at its own wavevectors."]}, "run_times": {"this_property": ["r²SCAN+rVV10 relaxation in a fixed cell, 7 runs (10 atoms, 7×7×7 k-mesh): from 7 s (1 step) to 18 s (5 steps) on 16 vCPUs (AMD EPYC), summing to 81 s.", "r²SCAN+rVV10 finite-difference Γ-point phonons with their ground state, 3 runs (10 atoms, 7×7×7 k-mesh): 3.7 to 4.9 min each on 16 vCPUs (AMD EPYC), summing to 13 min.", "Together these used 3.8 vCPU-hours."]}}